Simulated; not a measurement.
{"formula": "AgZn2AlS4", "space_group": "I-42m", "property": "point defect", "of": {"defect": "N on S's site"}, "method": {"name": "HSE06 supercell at one k-point, with the atoms held where r²SCAN left them after a search in PBEsol, and corrected for its size", "program": "VASP 6.6.1, with our DFT code for the band gap and the permittivities, and pydefect 0.10.1 for the correction", "known_error": "Only two deep acceptors' levels were checked, which were 0.06 and 0.13 eV deeper than measured; it binds localised holes less deeply than our study in r²SCAN, by up to 2 eV in the widest gaps."}, "notes": ["Charges from +1 to −1 were calculated, in a supercell of 48 atoms whose images lie 10.2 Å apart. There, at one mean-value k-point, away from Γ, VASP relaxed eight defect structures with PBEsol, and then, with r²SCAN, the best at each charge that the defect held. A relaxation stops, often at its first step in the second functional, once it is predicted to gain under 4 meV more in the first or 8 meV in the second, and that gain is counted. One that runs out of steps may have up to 50 meV left. The size correction (after Kumagai and Oba) uses a static permittivity of 8.1 to 8.3 by axis.", "Only the nearest neighbours are listed, so longer bonds may be left out.", "The remaining notes are on the crystal's structure and ground state.", "r²SCAN puts Cu's and Ag's filled d levels too high, so such a compound's gap is typically 0.6 to 1.1 eV too narrow, and can close."], "caution": "Some of these results are doubtful; see the notes after them.", "values": {"host_band_gap_eV": 3.09, "stable_charges": [1, 0, -1], "further_charges_may_be_stable": true, "transition_levels": [{"charges": "+1/0", "above_valence_band_eV": 0.42, "below_conduction_band_eV": 2.67}, {"charges": "0/-1", "above_valence_band_eV": 0.66, "below_conduction_band_eV": 2.43}]}, "structure": {"cell": {"a": 5.538, "c": 10.63}, "sites": [["Ag", "2a", 0, 0, 0], ["Zn", "4d", 0, 0.5, 0.25], ["Al", "2b", 0, 0, 0.5], ["S", "8i", 0.2292, 0.2292, 0.3711]], "relaxed_in": "r²SCAN", "starting_structure": "a calculated one from the Alexandria database"}, "ground_state": {"method": "r²SCAN", "program": "our DFT code", "energy_above_hull_meV_per_atom": 13, "magnetic_order": "none"}, "notes_on_the_results": {"notes": ["VASP then ran HSE06 on four of the defect's structures and on the perfect cell, with the atoms held. Those are the states that were stable in r²SCAN or might become so, and the hybrid hasn't tested any other charge. The valence-band top is the perfect cell's highest level, moved by r²SCAN's step from its k-point to the true top, and the gap of 3.1 eV is HSE06's by our DFT code.", "As the Fermi level rises through the gap, the defect's charge goes from +1 to 0, then −1. (+1/0) lies 0.42 eV above the valence-band top and 2.67 eV below the conduction-band bottom. (0/−1) lies 0.66 eV above the valence-band top and 2.43 eV below the conduction-band bottom.", "Counting from the valence-band top, the study from r²SCAN's energies, in the same gap, has (0/−1) at 0.85 eV. That study's energy at a charge of 0 isn't plain r²SCAN's, whose self-interaction tends to spread a carrier. The trapped hole's energy is taken from its orbital, as calculated in the same structure without that carrier.", "At a charge of −1, it has 1 Al at 1.81 Å, 2 Zn at 1.95 Å and 1 Ag at 2.25 Å, where S had 1 Al at 2.26 Å, 2 Zn at 2.35 Å and 1 Ag at 2.52 Å. At a charge of 0, with one unpaired electron and 70% of the atoms' spin on one N and one Ag, it has 1 Al at 1.86 Å, 2 Zn at 2.03 Å and 1 Ag at 2.21 Å, where S had 1 Al at 2.26 Å, 2 Zn at 2.35 Å and 1 Ag at 2.52 Å. At a charge of +1, it has 1 S at 1.83 Å, 1 Al at 1.90 Å and 2 Zn at 2.10 Å, where S had 1 Al at 2.26 Å, 2 Zn at 2.35 Å and 1 Ag at 2.52 Å (of which 1 Ag is now 3.91 Å away), and lies 1.0 Å off the site, and one S atom has moved 0.9 Å towards the defect's site.", "With self-interaction taken out, the study in r²SCAN traps a hole 0.85 eV from the valence-band top, at a charge of 0. Methods can differ by half an eV or more on such a carrier, even on one structure.", "No starting structure put a second hole into the first one's distortion, so a state with two may lie lower than any here, which would deepen its level or add one.", "HSE06 often makes so wide a gap too narrow, by a few tenths of an eV or, in the widest, by over 2 eV, so levels may lie further from one edge or both than is given, and one just inside the true gap may be missed."]}, "run_times": {"this_property": ["Our DFT code, r²SCAN single point (8 atoms, 75 k-points): 6 s on 4 vCPUs (AMD EPYC).", "Our DFT code, HSE06 single point with band energies (8 atoms, 75 k-points, bands at 3 k-points): 30 s on 16 vCPUs (AMD EPYC).", "Our DFT code, r²SCAN single point with band energies (8 atoms, 147 k-points, bands at 4 k-points): 8 s on 4 vCPUs (AMD EPYC).", "Our DFT code, r²SCAN DFPT Γ-point phonons, permittivity and Born charges with their ground state (8 atoms, 5×5×5 k-mesh, further k-points of its own for the field's response): 22 s on 16 vCPUs (AMD EPYC).", "pydefect, finite-size charge corrections, 14 runs: 2 to 5 s each on 4 vCPUs (AMD EPYC), summing to 50 s.", "Its runs, timed or not, include those on the perfect crystal, and the semilocal search for the defect's structures."]}}